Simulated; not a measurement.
{"formula": "Mn2Pt3Cu3", "space_group": "Pmmm", "property": "magnetic moments under pressure", "method": {"name": "r²SCAN, from cells of slightly less and more volume with the shape and atoms relaxed, at 0 K", "program": "dft", "known_error": "In our tests of r²SCAN on three strongly magnetic metals, the net moment's fall with pressure was within 12% of the measured one in two of them, but three times too small in YFe₂, and in 29 crystals whose d ln m/d ln V was 1 or more, another meta-GGA found no magnetic order in half, and typically differed by a factor of two in the rest."}, "notes": ["The values leave out spin–orbit coupling.", "The remaining notes are on the crystal's structure and ground state.", "r²SCAN can give a metal moments that are too large, or that the real one lacks, and can choose the wrong order."], "caution": "The crystal's structure or ground state is in some doubt; see the notes after the results.", "structure": {"cell": {"a": 3.888, "b": 3.88, "c": 7.282}, "sites": [["Mn", "2q", 0, 0, 0.2518], ["Pt", "1b", 0.5, 0, 0], ["Pt", "1d", 0.5, 0, 0.5], ["Pt", "1e", 0, 0.5, 0], ["Cu", "1g", 0, 0.5, 0.5], ["Cu", "2t", 0.5, 0.5, 0.2546]], "relaxed_in": "r²SCAN", "starting_structure": "a calculated one from the Alexandria database"}, "values": {"log_moment_slope_with_log_volume": 0.37, "hydrostatic_bulk_modulus_GPa": 180}, "ground_state": {"method": "r²SCAN", "program": "dft", "energy_above_hull_meV_per_atom": 53, "magnetic_order": "antiferromagnetic", "kind_of_order_is_decided_in_this_method": false}, "notes_on_the_results": {"notes": ["With 2% less and more volume (steps of 0.02 in ln V), and the shape and atoms relaxed, in the same magnetic order, the pressure changes by +3.78 and −3.41 GPa, which is a bulk modulus of 180 GPa. Each 1% of volume changes a by 0.30%, b by 0.33% and c by 0.37%.", "The integral of the spin density's size, which is 1.13 μB per atom, changes by −0.75% when squeezed and by +0.73% when stretched, so d ln m/d ln V is 0.37.", "The remaining notes are on the crystal's structure and ground state.", "The magnetic order is undecided, since the lowest states are too close to rank with confidence."]}, "run_times": {"this_property": ["r²SCAN relaxation in a fixed cell, 6 runs (16 atoms, 400 k-points, spin-polarised): from 50 s (1 step) to 98 s (3 steps) on 16 vCPUs (Intel Xeon), summing to 7.1 min."]}}